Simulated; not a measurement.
{"material": "amorphous Ta₀.₆Sc₀.₄O₂.₁ on 4H-SiC", "family": "amorphous insulators on GaN and silicon carbide", "design": {"channel": "4H-SiC", "host": "Ta", "guest": "Sc", "share": 0.4, "nitrogen": 0}, "what": "one cell of amorphous Ta₀.₆Sc₀.₄O₂.₁", "formula": "Sc13Ta19O67", "method": "Quenched from the melt with the learned potential PET-MAD, which also gave the vibrations, and relaxed with its cell in r²SCAN (our DFT code). The gap with vibrations is from one snapshot, so its difference from the gap at rest is noisy. A gap is at Γ. It passes over one filled level for every 20 anions, and up to as many empty ones that are spread over fewer than ten atoms. The optical permittivity is from r²SCAN in VASP.", "check_against_measurements": {"summary": "Barriers for holes were compared with 18 photoemission values from three groups, mostly of simple oxides on GaN. A change of insulator within one group's values was 0.63 eV off, against 1.03 eV for predicting no change, but among the metal oxides alone it was hardly better than predicting no change. Barriers for electrons failed the same check (1.6 eV off, no better than no change), and oxynitrides, the interface's own dipole and the other properties are unchecked.", "properties": {"barrier for holes": {"bar": "missed, with an error in a change of 0.63 eV, where 0.5 was allowed and predicting no change gives 1.03", "least_change_taken_as_resolved": "0.65 eV"}}, "failed": {"barrier for electrons": "an error in a change of 1.63 eV, against a bar of 0.50 and 1.60 for predicting no change"}}, "known_limit": "Against 12 measured cases on GaN and SiC, ten of this method's conduction edges were within about 0.8 eV, as often high as low. MgO's was about 3 eV too low, and that of an oxide of Al and Ti 1.5 eV too high. So a change in the barrier for electrons between insulators was no better than predicting none.", "caveats": ["By our own rule, a cell is partly crystallised if its cations' strongest Bragg peak is over half a perfect crystal's. Glassy ones have 0.15 to 0.4 of it, and some lie between.", "The hybrid's gaps of these glasses can miss those of real films by about 2 eV either way. Silica's is 9.9 eV against a measured 8.9 (Afanas'ev and Stesmans, 2000), and MgO's barriers on GaN are 2.3 eV for holes and 0.1 for electrons, against a measured 1.2 and 2.8 (Supardan and colleagues, 2019)."], "quench_ps": 14.4, "partly_crystallised": false, "density_g_cm3": 5.947, "optical_permittivity_zz": 3.936, "gap_ev": {"r2scan": 3.983, "hse06": 5.08, "dielectric_dependent_pbe0": 5.891, "dielectric_dependent_pbe0_with_vibrations": 5.934}, "cations": {"Sc": {"anions_around": 5.923, "median_bond_angstrom": 2.099}, "Ta": {"anions_around": 5.474, "median_bond_angstrom": 1.956}}, "largest_force_left_ev_angstrom": 0.048, "structure_from_learned_potential": {"lattice_angstrom": [[11.315, 0.0, 0.0], [0.0, 11.315, 0.0], [0.0, 0.0, 11.315]], "sites_fractional": [["Sc", 0.6823, 0.7411, 0.7914], ["O", 0.0226, 0.0437, 0.3678], ["O", 0.5508, 0.1444, 0.7015], ["O", 0.2744, 0.3052, 0.0186], ["Sc", 0.2964, 0.991, 0.0915], ["Ta", 0.226, 0.9762, 0.5558], ["Ta", 0.6371, 0.1172, 0.3682], ["Ta", 0.1604, 0.4407, 0.4951], ["O", 0.5531, 0.6174, 0.2045], ["O", 0.5391, 0.2905, 0.074], ["O", 0.7808, 0.2449, 0.068], ["Ta", 0.4832, 0.7289, 0.093], ["O", 0.7104, 0.0286, 0.9469], ["O", 0.3301, 0.1396, 0.2041], ["O", 0.9531, 0.1125, 0.0018], ["Ta", 0.9017, 0.1321, 0.4482], ["Ta", 0.9457, 0.5166, 0.9702], ["O", 0.4392, 0.8878, 0.112], ["Sc", 0.5848, 0.9868, 0.0664], ["O", 0.789, 0.4847, 0.9979], ["O", 0.9636, 0.6143, 0.8186], ["O", 0.2804, 0.7109, 0.8133], ["O", 0.218, 0.8637, 0.4379], ["O", 0.5739, 0.0057, 0.464], ["O", 0.7335, 0.1907, 0.4989], ["Sc", 0.1735, 0.1376, 0.3054], ["O", 0.1065, 0.2456, 0.8245], ["O", 0.7313, 0.5705, 0.7489], ["Ta", 0.4575, 0.2511, 0.2068], ["Sc", 0.9542, 0.8352, 0.5908], ["Sc", 0.0551, 0.9516, 0.0195], ["O", 0.531, 0.7313, 0.9218], ["O", 0.8361, 0.3647, 0.6397], ["O", 0.2066, 0.5255, 0.205], ["Sc", 0.8976, 0.1703, 0.1806], ["Sc", 0.6433, 0.3863, 0.9712], ["O", 0.7962, 0.7994, 0.6654], ["Ta", 0.8025, 0.1584, 0.9252], ["O", 0.186, 0.0753, 0.9817], ["O", 0.5177, 0.6524, 0.6967], ["Sc", 0.0827, 0.871, 0.3207], ["O", 0.7882, 0.0795, 0.299], ["O", 0.5184, 0.487, 0.8992], ["O", 0.8788, 0.1567, 0.7694], ["O", 0.6438, 0.8171, 0.1201], ["Ta", 0.4834, 0.0136, 0.7659], ["Ta", 0.4654, 0.5263, 0.5961], ["O", 0.6518, 0.7827, 0.4397], ["O", 0.3466, 0.708, 0.2116], ["O", 0.9217, 0.2566, 0.3333], ["O", 0.7944, 0.6972, 0.259], ["O", 0.033, 0.3916, 0.0417], ["Ta", 0.1996, 0.6755, 0.1118], ["O", 0.5055, 0.5887, 0.4335], ["O", 0.7769, 0.7769, 0.9332], ["Ta", 0.1131, 0.7204, 0.8213], ["Sc", 0.3666, 0.5517, 0.3018], ["O", 0.3439, 0.9756, 0.6818], ["O", 0.0844, 0.2224, 0.1688], ["O", 0.0778, 0.9693, 0.6164], ["O", 0.5918, 0.8972, 0.7241], ["O", 0.5426, 0.2551, 0.3558], ["O", 0.5648, 0.4018, 0.6097], ["O", 0.9066, 0.5976, 0.5545], ["O", 0.4619, 0.0259, 0.9294], ["O", 0.0824, 0.5583, 0.4221], ["Ta", 0.9121, 0.6148, 0.3776], ["O", 0.1232, 0.6093, 0.9702], ["Sc", 0.6915, 0.903, 0.5628], ["Sc", 0.6755, 0.272, 0.6581], ["O", 0.7525, 0.5448, 0.4121], ["Ta", 0.8144, 0.775, 0.0921], ["O", 0.8444, 0.9829, 0.5238], ["Ta", 0.9855, 0.275, 0.7163], ["O", 0.5682, 0.0894, 0.2077], ["O", 0.9257, 0.6546, 0.0659], ["O", 0.395, 0.3946, 0.249], ["Ta", 0.6466, 0.6513, 0.3491], ["O", 0.0463, 0.86, 0.8707], ["O", 0.3565, 0.5025, 0.7203], ["Ta", 0.4207, 0.6083, 0.8469], ["O", 0.0849, 0.7319, 0.6625], ["O", 0.1565, 0.9842, 0.1997], ["O", 0.6978, 0.2747, 0.8448], ["O", 0.941, 0.5044, 0.2599], ["O", 0.0881, 0.7299, 0.2185], ["O", 0.2094, 0.8325, 0.0395], ["O", 0.9103, 0.9039, 0.1215], ["Sc", 0.0775, 0.4038, 0.2268], ["O", 0.3638, 0.6261, 0.0143], ["O", 0.157, 0.325, 0.3794], ["Ta", 0.1378, 0.2385, 0.9957], ["O", 0.9997, 0.1992, 0.5661], ["O", 0.935, 0.4044, 0.8264], ["O", 0.3177, 0.4974, 0.4894], ["O", 0.2463, 0.1109, 0.4695], ["O", 0.0798, 0.4123, 0.6355], ["Ta", 0.8726, 0.522, 0.6959], ["O", 0.9582, 0.7773, 0.417]]}, "structure_after_r2scan": {"lattice_angstrom": [[11.406, -0.335, -0.011], [-0.335, 11.615, -0.275], [-0.011, -0.275, 10.753]], "sites_fractional": [["Sc", 0.6801, 0.7544, 0.7888], ["O", 0.0276, 0.0581, 0.358], ["O", 0.5613, 0.1341, 0.6837], ["O", 0.2826, 0.3139, 0.0112], ["Sc", 0.2949, 0.9726, 0.0626], ["Ta", 0.2229, 0.9829, 0.5547], ["Ta", 0.6467, 0.109, 0.3454], ["Ta", 0.1641, 0.4456, 0.504], ["O", 0.553, 0.6049, 0.2069], ["O", 0.5342, 0.2925, 0.0693], ["O", 0.7655, 0.258, 0.0552], ["Ta", 0.4807, 0.7289, 0.1143], ["O", 0.6591, 0.0475, 0.9], ["O", 0.3341, 0.1198, 0.1867], ["O", 0.915, 0.1079, 0.9903], ["Ta", 0.9052, 0.1405, 0.4347], ["Ta", 0.9421, 0.5122, 0.0045], ["O", 0.4334, 0.8826, 0.1225], ["Sc", 0.5814, 0.9599, 0.0453], ["O", 0.7833, 0.4927, 0.026], ["O", 0.982, 0.6078, 0.8347], ["O", 0.2791, 0.6836, 0.828], ["O", 0.2, 0.8804, 0.4212], ["O", 0.5962, 0.9876, 0.4334], ["O", 0.7409, 0.1974, 0.48], ["Sc", 0.1847, 0.1328, 0.299], ["O", 0.0939, 0.2535, 0.8218], ["O", 0.7464, 0.5944, 0.7576], ["Ta", 0.4575, 0.2374, 0.2024], ["Sc", 0.9715, 0.8221, 0.615], ["Sc", 0.0309, 0.9816, 0.0225], ["O", 0.5227, 0.7344, 0.9346], ["O", 0.8367, 0.3823, 0.6349], ["O", 0.2149, 0.5152, 0.2236], ["Sc", 0.8955, 0.2077, 0.158], ["Sc", 0.6406, 0.3941, 0.9749], ["O", 0.8042, 0.8207, 0.6742], ["Ta", 0.7734, 0.1665, 0.9055], ["O", 0.1787, 0.0803, 0.9693], ["O", 0.521, 0.6414, 0.7036], ["Sc", 0.0565, 0.8845, 0.3045], ["O", 0.8013, 0.0976, 0.2708], ["O", 0.5245, 0.4942, 0.9112], ["O", 0.8562, 0.1742, 0.7499], ["O", 0.6381, 0.8124, 0.1474], ["Ta", 0.4953, 0.0084, 0.7582], ["Ta", 0.4691, 0.5124, 0.6008], ["O", 0.6612, 0.7593, 0.4501], ["O", 0.3525, 0.7034, 0.242], ["O", 0.935, 0.2823, 0.3241], ["O", 0.801, 0.6942, 0.2519], ["O", 0.0183, 0.3665, 0.0537], ["Ta", 0.2035, 0.6633, 0.1441], ["O", 0.5285, 0.5547, 0.4333], ["O", 0.7493, 0.834, 0.9465], ["Ta", 0.1203, 0.7216, 0.8635], ["Sc", 0.3846, 0.5322, 0.297], ["O", 0.3547, 0.9723, 0.6685], ["O", 0.0939, 0.2142, 0.1668], ["O", 0.0777, 0.9724, 0.6263], ["O", 0.5871, 0.8875, 0.706], ["O", 0.5446, 0.2331, 0.3549], ["O", 0.5634, 0.3933, 0.6137], ["O", 0.9248, 0.6201, 0.5642], ["O", 0.4381, 0.0014, 0.9258], ["O", 0.0637, 0.5255, 0.4106], ["Ta", 0.9331, 0.6241, 0.3607], ["O", 0.1171, 0.591, 0.004], ["Sc", 0.7049, 0.9047, 0.5521], ["Sc", 0.6764, 0.274, 0.6424], ["O", 0.7833, 0.5398, 0.3976], ["Ta", 0.811, 0.7862, 0.0978], ["O", 0.8452, 0.0025, 0.5055], ["Ta", 0.9759, 0.2939, 0.7173], ["O", 0.5778, 0.084, 0.1774], ["O", 0.9105, 0.6806, 0.0373], ["O", 0.3875, 0.3662, 0.2644], ["Ta", 0.6618, 0.6315, 0.3498], ["O", 0.0419, 0.8587, 0.8983], ["O", 0.3577, 0.4838, 0.7275], ["Ta", 0.4176, 0.5982, 0.8603], ["O", 0.1033, 0.7453, 0.6947], ["O", 0.1503, 0.9763, 0.1774], ["O", 0.6863, 0.2878, 0.834], ["O", 0.9541, 0.5231, 0.2056], ["O", 0.0804, 0.713, 0.2473], ["O", 0.2164, 0.7961, 0.0355], ["O", 0.9197, 0.9019, 0.1551], ["Sc", 0.0681, 0.3955, 0.2434], ["O", 0.3642, 0.6102, 0.0361], ["O", 0.1667, 0.3216, 0.3958], ["Ta", 0.1463, 0.241, 0.9928], ["O", 0.0004, 0.2159, 0.5612], ["O", 0.9228, 0.4113, 0.8441], ["O", 0.3194, 0.5139, 0.489], ["O", 0.2482, 0.1171, 0.4746], ["O", 0.0791, 0.4284, 0.6502], ["Ta", 0.8809, 0.5359, 0.7018], ["O", 0.953, 0.7827, 0.4229]]}, "run_times": ["r²SCAN and HSE06 on the channel's crystal in our DFT code (8 atoms): 8 s on 16 vCPUs (Intel Xeon).", "melt, quench and vibrations of the glass with PET-MAD, 6 runs (99 atoms): 2,067 to 2,148 s each on 4 vCPUs (AMD EPYC).", "r²SCAN relaxation of the glass in our DFT code, 6 runs (99 atoms): 135 to 538 s each on 16 vCPUs (AMD EPYC, Intel Xeon).", "levels of the glass in our DFT code, once with HSE06 and twice with dielectric-dependent PBE0, 6 runs (99 atoms): 218 to 419 s each on 16 vCPUs (AMD EPYC).", "melt and quench of the insulator on the channel with PET-MAD, 10 runs (273 atoms): 641 to 1,778 s each on 16 vCPUs (AMD EPYC, Intel Xeon).", "r²SCAN relaxation of the stack in our DFT code, 10 runs (369 atoms): 207 to 399 s each on 16 vCPUs (AMD EPYC, Intel Xeon)."]}